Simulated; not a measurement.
{"material": "amorphous Al₀.₉Si₀.₁O₁.₅₅ on 4H-SiC", "family": "amorphous insulators on GaN and silicon carbide", "design": {"channel": "4H-SiC", "host": "Al", "guest": "Si", "share": 0.1, "nitrogen": 0}, "what": "one periodic stack of amorphous Al₀.₉Si₀.₁O₁.₅₅ and 4H-SiC(0001), with two interfaces", "formula": "Al40C120H24O80Si124", "method": "Quenched from the melt with the learned potential PET-MAD, and partly relaxed in r²SCAN with the channel's inner planes held. The barriers use this stack's line-up, HSE06 edges for the channel, and dielectric-dependent PBE0 edges for the vibrating glass. The channel is two mirrored halves, whose backs are capped with hydrogen and face each other across a gap.", "check_against_measurements": {"summary": "Barriers for holes were compared with 18 photoemission values from three groups, mostly of simple oxides on GaN. A change of insulator within one group's values was 0.63 eV off, against 1.03 eV for predicting no change, but among the metal oxides alone it was hardly better than predicting no change. Barriers for electrons failed the same check (1.6 eV off, no better than no change), and oxynitrides, the interface's own dipole and the other properties are unchecked.", "properties": {"barrier for holes": {"bar": "missed, with an error in a change of 0.63 eV, where 0.5 was allowed and predicting no change gives 1.03", "least_change_taken_as_resolved": "0.65 eV"}}, "failed": {"barrier for electrons": "an error in a change of 1.63 eV, against a bar of 0.50 and 1.60 for predicting no change"}}, "known_limit": "Against 12 measured cases on GaN and SiC, ten of this method's conduction edges were within about 0.8 eV, as often high as low. MgO's was about 3 eV too low, and that of an oxide of Al and Ti 1.5 eV too high. So a change in the barrier for electrons between insulators was no better than predicting none.", "caveats": ["By our own rule, a cell is partly crystallised if its cations' strongest Bragg peak is over half a perfect crystal's. Glassy ones have 0.15 to 0.4 of it, and some lie between.", "The hybrid's gaps of these glasses can miss those of real films by about 2 eV either way. Silica's is 9.9 eV against a measured 8.9 (Afanas'ev and Stesmans, 2000), and MgO's barriers on GaN are 2.3 eV for holes and 0.1 for electrons, against a measured 1.2 and 2.8 (Supardan and colleagues, 2019)."], "against_photoemission": "This very pair wasn't compared. In the check's Al₂O₃ on 4H-SiC, the insulator's conduction edge over the channel's valence edge is 0.82 eV below one group's measured value, and the barrier for holes is 0.71 eV above one group's measured value. This design may miss by another amount.", "quench_ps": 13.8, "partly_crystallised": false, "strongest_bragg_peak_of_the_cations": 0.352, "barriers_ev": {"electrons": 2.345, "holes": 2.019}, "r2scan_gap_at_one_k_point_ev": 2.096, "largest_force_left_ev_angstrom": 0.022, "structure_from_learned_potential": {"lattice_angstrom": [[9.228, 5.328, 0.0], [-9.228, 5.328, 0.0], [0.0, 0.0, 44.238]], "sites_fractional": [["Si", 0.9964, 0.502, 0.621], ["Si", 0.1639, 0.8342, 0.6207], ["Si", 0.9998, 0.0104, 0.6198], ["Si", 0.1712, 0.3348, 0.6188], ["Si", 0.3319, 0.6675, 0.6195], ["Si", 0.3298, 0.1651, 0.6192], ["Si", 0.5, 0.5025, 0.6167], ["Si", 0.6716, 0.8354, 0.6169], ["Si", 0.4976, 0.003, 0.6206], ["Si", 0.6652, 0.3348, 0.6184], ["Si", 0.8338, 0.6673, 0.6167], ["Si", 0.8286, 0.1643, 0.6198], ["C", 0.164, 0.668, 0.6065], ["C", 0.3302, 0.9985, 0.6056], ["C", 0.1667, 0.1686, 0.6045], ["C", 0.3331, 0.5021, 0.6042], ["C", 0.501, 0.8355, 0.6065], ["C", 0.4968, 0.3331, 0.6053], ["C", 0.6673, 0.6667, 0.6035], ["C", 0.8338, 0.0032, 0.604], ["C", 0.6645, 0.1669, 0.6052], ["C", 0.8337, 0.5011, 0.6042], ["C", 0.0002, 0.8392, 0.6064], ["C", 0.0001, 0.3349, 0.6077], ["Si", 0.1659, 0.6669, 0.563], ["Si", 0.3326, 0.9993, 0.5627], ["Si", 0.1665, 0.1668, 0.5622], ["Si", 0.3329, 0.5001, 0.5619], ["Si", 0.5, 0.8341, 0.5629], ["Si", 0.4991, 0.3328, 0.5623], ["Si", 0.6668, 0.6665, 0.5614], ["Si", 0.8336, 0.0008, 0.5619], ["Si", 0.6661, 0.1662, 0.5626], ["Si", 0.8337, 0.5, 0.562], ["Si", 0.0007, 0.835, 0.5627], ["Si", 0.9999, 0.3338, 0.5633], ["C", 0.1667, 0.5, 0.5484], ["C", 0.3333, 0.8333, 0.5484], ["C", 0.1667, 1.0, 0.5484], ["C", 0.3333, 0.3333, 0.5484], ["C", 0.5, 0.6667, 0.5484], ["C", 0.5, 0.1667, 0.5484], ["C", 0.6667, 0.5, 0.5484], ["C", 0.8333, 0.8333, 0.5484], ["C", 0.6667, 1.0, 0.5484], ["C", 0.8333, 0.3333, 0.5484], ["C", 0.0, 0.6667, 0.5484], ["C", 0.0, 0.1667, 0.5484], ["Si", 0.1667, 0.5, 0.5056], ["Si", 0.3333, 0.8333, 0.5056], ["Si", 0.1667, 1.0, 0.5056], ["Si", 0.3333, 0.3333, 0.5056], ["Si", 0.5, 0.6667, 0.5056], ["Si", 0.5, 0.1667, 0.5056], ["Si", 0.6667, 0.5, 0.5056], ["Si", 0.8333, 0.8333, 0.5056], ["Si", 0.6667, 1.0, 0.5056], ["Si", 0.8333, 0.3333, 0.5056], ["Si", 0.0, 0.6667, 0.5056], ["Si", 0.0, 0.1667, 0.5056], ["C", 0.1667, 0.6667, 0.4914], ["C", 0.3333, 0.0, 0.4914], ["C", 0.1667, 0.1667, 0.4914], ["C", 0.3333, 0.5, 0.4914], ["C", 0.5, 0.8333, 0.4914], ["C", 0.5, 0.3333, 0.4914], ["C", 0.6667, 0.6667, 0.4914], ["C", 0.8333, 0.0, 0.4914], ["C", 0.6667, 0.1667, 0.4914], ["C", 0.8333, 0.5, 0.4914], ["C", 0.0, 0.8333, 0.4914], ["C", 0.0, 0.3333, 0.4914], ["Si", 0.1667, 0.6667, 0.4487], ["Si", 0.3333, 0.0, 0.4487], ["Si", 0.1667, 0.1667, 0.4487], ["Si", 0.3333, 0.5, 0.4487], ["Si", 0.5, 0.8333, 0.4487], ["Si", 0.5, 0.3333, 0.4487], ["Si", 0.6667, 0.6667, 0.4487], ["Si", 0.8333, 0.0, 0.4487], ["Si", 0.6667, 0.1667, 0.4487], ["Si", 0.8333, 0.5, 0.4487], ["Si", 0.0, 0.8333, 0.4487], ["Si", 0.0, 0.3333, 0.4487], ["C", 1.0, 0.5, 0.4346], ["C", 0.1667, 0.8333, 0.4346], ["C", 0.0, 0.0, 0.4346], ["C", 0.1667, 0.3333, 0.4346], ["C", 0.3333, 0.6667, 0.4346], ["C", 0.3333, 0.1667, 0.4346], ["C", 0.5, 0.5, 0.4346], ["C", 0.6667, 0.8333, 0.4346], ["C", 0.5, 1.0, 0.4346], ["C", 0.6667, 0.3333, 0.4346], ["C", 0.8333, 0.6667, 0.4346], ["C", 0.8333, 0.1667, 0.4346], ["Si", 1.0, 0.5, 0.3918], ["Si", 0.1667, 0.8333, 0.3918], ["Si", 0.0, 0.0, 0.3918], ["Si", 0.1667, 0.3333, 0.3918], ["Si", 0.3333, 0.6667, 0.3918], ["Si", 0.3333, 0.1667, 0.3918], ["Si", 0.5, 0.5, 0.3918], ["Si", 0.6667, 0.8333, 0.3918], ["Si", 0.5, 1.0, 0.3918], ["Si", 0.6667, 0.3333, 0.3918], ["Si", 0.8333, 0.6667, 0.3918], ["Si", 0.8333, 0.1667, 0.3918], ["C", 0.1667, 0.6667, 0.3775], ["C", 0.3333, 0.0, 0.3775], ["C", 0.1667, 0.1667, 0.3775], ["C", 0.3333, 0.5, 0.3775], ["C", 0.5, 0.8333, 0.3775], ["C", 0.5, 0.3333, 0.3775], ["C", 0.6667, 0.6667, 0.3775], ["C", 0.8333, 0.0, 0.3775], ["C", 0.6667, 0.1667, 0.3775], ["C", 0.8333, 0.5, 0.3775], ["C", 0.0, 0.8333, 0.3775], ["C", 0.0, 0.3333, 0.3775], ["H", 0.1667, 0.6667, 0.3534], ["H", 0.3333, 0.0, 0.3534], ["H", 0.1667, 0.1667, 0.3534], ["H", 0.3333, 0.5, 0.3534], ["H", 0.5, 0.8333, 0.3534], ["H", 0.5, 0.3333, 0.3534], ["H", 0.6667, 0.6667, 0.3534], ["H", 0.8333, 0.0, 0.3534], ["H", 0.6667, 0.1667, 0.3534], ["H", 0.8333, 0.5, 0.3534], ["H", 0.0, 0.8333, 0.3534], ["H", 0.0, 0.3333, 0.3534], ["Si", 0.9981, 0.5047, 0.0001], ["Si", 0.1672, 0.8391, 0.002], ["Si", 0.0054, 0.0093, 0.9977], ["Si", 0.1719, 0.3431, 0.0013], ["Si", 0.3312, 0.6737, 0.0007], ["Si", 0.3333, 0.1744, 0.0004], ["Si", 0.5041, 0.5059, 0.0006], ["Si", 0.6577, 0.8329, 0.9966], ["Si", 0.4938, 0.0002, 0.9993], ["Si", 0.6662, 0.3351, 0.0006], ["Si", 0.8341, 0.6722, 0.9996], ["Si", 0.8396, 0.1744, 0.9975], ["C", 0.1639, 0.6699, 0.0148], ["C", 0.3329, 0.0066, 0.0147], ["C", 0.1678, 0.1732, 0.0146], ["C", 0.3379, 0.5082, 0.0143], ["C", 0.4986, 0.8382, 0.0144], ["C", 0.5012, 0.3372, 0.0145], ["C", 0.6685, 0.673, 0.0134], ["C", 0.8324, 0.0023, 0.0105], ["C", 0.6674, 0.167, 0.0123], ["C", 0.8316, 0.5033, 0.0144], ["C", 0.0001, 0.8394, 0.0135], ["C", 0.0017, 0.3391, 0.014], ["Si", 0.166, 0.6668, 0.0573], ["Si", 0.3334, 0.0012, 0.0572], ["Si", 0.1667, 0.1673, 0.057], ["Si", 0.3344, 0.5016, 0.0571], ["Si", 0.5003, 0.8345, 0.0568], ["Si", 0.5002, 0.334, 0.0571], ["Si", 0.6671, 0.6682, 0.0565], ["Si", 0.8328, 0.0002, 0.0553], ["Si", 0.667, 0.1661, 0.0562], ["Si", 0.8329, 0.5005, 0.057], ["Si", 0.9996, 0.8346, 0.0567], ["Si", 0.9999, 0.334, 0.0568], ["C", 0.1667, 0.5, 0.071], ["C", 0.3333, 0.8333, 0.071], ["C", 0.1667, 1.0, 0.071], ["C", 0.3333, 0.3333, 0.071], ["C", 0.5, 0.6667, 0.071], ["C", 0.5, 0.1667, 0.071], ["C", 0.6667, 0.5, 0.071], ["C", 0.8333, 0.8333, 0.071], ["C", 0.6667, 1.0, 0.071], ["C", 0.8333, 0.3333, 0.071], ["C", 0.0, 0.6667, 0.071], ["C", 0.0, 0.1667, 0.071], ["Si", 0.1667, 0.5, 0.1138], ["Si", 0.3333, 0.8333, 0.1138], ["Si", 0.1667, 1.0, 0.1138], ["Si", 0.3333, 0.3333, 0.1138], ["Si", 0.5, 0.6667, 0.1138], ["Si", 0.5, 0.1667, 0.1138], ["Si", 0.6667, 0.5, 0.1138], ["Si", 0.8333, 0.8333, 0.1138], ["Si", 0.6667, 1.0, 0.1138], ["Si", 0.8333, 0.3333, 0.1138], ["Si", 0.0, 0.6667, 0.1138], ["Si", 0.0, 0.1667, 0.1138], ["C", 0.1667, 0.6667, 0.1281], ["C", 0.3333, 0.0, 0.1281], ["C", 0.1667, 0.1667, 0.1281], ["C", 0.3333, 0.5, 0.1281], ["C", 0.5, 0.8333, 0.1281], ["C", 0.5, 0.3333, 0.1281], ["C", 0.6667, 0.6667, 0.1281], ["C", 0.8333, 0.0, 0.1281], ["C", 0.6667, 0.1667, 0.1281], ["C", 0.8333, 0.5, 0.1281], ["C", 0.0, 0.8333, 0.1281], ["C", 0.0, 0.3333, 0.1281], ["Si", 0.1667, 0.6667, 0.1708], ["Si", 0.3333, 0.0, 0.1708], ["Si", 0.1667, 0.1667, 0.1708], ["Si", 0.3333, 0.5, 0.1708], ["Si", 0.5, 0.8333, 0.1708], ["Si", 0.5, 0.3333, 0.1708], ["Si", 0.6667, 0.6667, 0.1708], ["Si", 0.8333, 0.0, 0.1708], ["Si", 0.6667, 0.1667, 0.1708], ["Si", 0.8333, 0.5, 0.1708], ["Si", 0.0, 0.8333, 0.1708], ["Si", 0.0, 0.3333, 0.1708], ["C", 1.0, 0.5, 0.1849], ["C", 0.1667, 0.8333, 0.1849], ["C", 0.0, 0.0, 0.1849], ["C", 0.1667, 0.3333, 0.1849], ["C", 0.3333, 0.6667, 0.1849], ["C", 0.3333, 0.1667, 0.1849], ["C", 0.5, 0.5, 0.1849], ["C", 0.6667, 0.8333, 0.1849], ["C", 0.5, 1.0, 0.1849], ["C", 0.6667, 0.3333, 0.1849], ["C", 0.8333, 0.6667, 0.1849], ["C", 0.8333, 0.1667, 0.1849], ["Si", 1.0, 0.5, 0.2277], ["Si", 0.1667, 0.8333, 0.2277], ["Si", 0.0, 0.0, 0.2277], ["Si", 0.1667, 0.3333, 0.2277], ["Si", 0.3333, 0.6667, 0.2277], ["Si", 0.3333, 0.1667, 0.2277], ["Si", 0.5, 0.5, 0.2277], ["Si", 0.6667, 0.8333, 0.2277], ["Si", 0.5, 1.0, 0.2277], ["Si", 0.6667, 0.3333, 0.2277], ["Si", 0.8333, 0.6667, 0.2277], ["Si", 0.8333, 0.1667, 0.2277], ["C", 0.1667, 0.6667, 0.2419], ["C", 0.3333, 0.0, 0.2419], ["C", 0.1667, 0.1667, 0.2419], ["C", 0.3333, 0.5, 0.2419], ["C", 0.5, 0.8333, 0.2419], ["C", 0.5, 0.3333, 0.2419], ["C", 0.6667, 0.6667, 0.2419], ["C", 0.8333, 0.0, 0.2419], ["C", 0.6667, 0.1667, 0.2419], ["C", 0.8333, 0.5, 0.2419], ["C", 0.0, 0.8333, 0.2419], ["C", 0.0, 0.3333, 0.2419], ["H", 0.1667, 0.6667, 0.2661], ["H", 0.3333, 0.0, 0.2661], ["H", 0.1667, 0.1667, 0.2661], ["H", 0.3333, 0.5, 0.2661], ["H", 0.5, 0.8333, 0.2661], ["H", 0.5, 0.3333, 0.2661], ["H", 0.6667, 0.6667, 0.2661], ["H", 0.8333, 0.0, 0.2661], ["H", 0.6667, 0.1667, 0.2661], ["H", 0.8333, 0.5, 0.2661], ["H", 0.0, 0.8333, 0.2661], ["H", 0.0, 0.3333, 0.2661], ["Al", 0.8136, 0.9982, 0.6779], ["O", 0.1886, 0.5708, 0.8727], ["O", 0.5047, 0.3548, 0.9203], ["O", 0.9453, 0.3426, 0.8244], ["Al", 0.1584, 0.6926, 0.7665], ["O", 0.8441, 0.4002, 0.87], ["O", 0.7419, 0.8401, 0.8603], ["O", 0.8704, 0.2074, 0.9603], ["O", 0.0441, 0.9252, 0.9075], ["O", 0.9778, 0.3443, 0.913], ["Si", 0.3089, 0.8699, 0.9389], ["Al", 0.3399, 0.5098, 0.6727], ["O", 0.8258, 0.5116, 0.9211], ["O", 0.311, 0.1696, 0.8651], ["Al", 0.4619, 0.7072, 0.9378], ["O", 0.3959, 0.0047, 0.7099], ["Al", 0.5752, 0.8893, 0.7746], ["O", 0.8149, 0.1434, 0.6563], ["Al", 0.282, 0.0032, 0.6805], ["O", 0.4618, 0.9927, 0.9622], ["O", 0.1496, 0.8294, 0.6594], ["O", 0.9765, 0.808, 0.8024], ["O", 0.3961, 0.046, 0.8169], ["Al", 0.1204, 0.3711, 0.7431], ["O", 0.1992, 0.8793, 0.8658], ["Al", 0.5036, 0.1937, 0.9361], ["O", 0.6674, 0.3413, 0.6543], ["O", 0.9731, 0.7653, 0.7107], ["O", 0.6625, 0.6646, 0.912], ["O", 0.6628, 0.3259, 0.9632], ["Al", 0.877, 0.3745, 0.7912], ["O", 0.2022, 0.5717, 0.7445], ["Al", 0.8879, 0.1656, 0.837], ["O", 0.9618, 0.2881, 0.7651], ["Al", 0.6937, 0.2217, 0.8766], ["Al", 0.674, 0.6657, 0.6708], ["O", 0.1861, 0.3563, 0.9643], ["O", 0.7752, 0.6376, 0.7639], ["O", 0.9208, 0.7113, 0.8686], ["Al", 0.3489, 0.0055, 0.7491], ["O", 0.2433, 0.7225, 0.8008], ["O", 0.7017, 0.2048, 0.7051], ["O", 0.8114, 0.5251, 0.8172], ["Al", 0.0421, 0.2535, 0.9377], ["O", 0.3254, 0.3967, 0.8568], ["O", 0.2043, 0.3392, 0.6562], ["Al", 0.6696, 0.5284, 0.9345], ["O", 0.1531, 0.7358, 0.9179], ["O", 0.022, 0.0242, 0.7633], ["O", 0.6822, 0.675, 0.7095], ["Al", 0.3192, 0.2781, 0.7861], ["O", 0.839, 0.6687, 0.9622], ["Al", 0.9735, 0.664, 0.6787], ["O", 0.3251, 0.689, 0.9642], ["O", 0.4709, 0.3373, 0.8116], ["Al", 0.5195, 0.2091, 0.7966], ["O", 0.0323, 0.035, 0.9613], ["Al", 0.8096, 0.5382, 0.8565], ["Al", 0.3324, 0.5329, 0.8789], ["Al", 0.7821, 0.3523, 0.6831], ["O", 0.1835, 0.2267, 0.9191], ["O", 0.4229, 0.8896, 0.8576], ["O", 0.9763, 0.5102, 0.6584], ["O", 0.3864, 0.1742, 0.7653], ["Al", 0.1732, 0.202, 0.8526], ["O", 0.6347, 0.9217, 0.6978], ["Al", 0.6919, 0.8433, 0.7266], ["O", 0.8329, 0.5111, 0.703], ["O", 0.5081, 0.5287, 0.6545], ["O", 0.4055, 0.8193, 0.9152], ["O", 0.5527, 0.2264, 0.8588], ["Al", 0.3533, 0.3719, 0.9375], ["O", 0.7381, 0.9801, 0.7557], ["Al", 0.8045, 0.6267, 0.7264], ["O", 0.9977, 0.0451, 0.6567], ["Al", 0.0149, 0.4004, 0.8726], ["O", 0.0428, 0.9946, 0.8493], ["O", 0.9841, 0.5076, 0.9629], ["O", 0.3656, 0.5315, 0.9183], ["Si", 0.0434, 0.8769, 0.8733], ["O", 0.339, 0.1887, 0.9627], ["O", 0.2869, 0.3986, 0.7636], ["Al", 0.5649, 0.0391, 0.6941], ["O", 0.4955, 0.6875, 0.869], ["Al", 0.9073, 0.1013, 0.7695], ["O", 0.6332, 0.5283, 0.8615], ["O", 0.1694, 0.8593, 0.7508], ["Al", 0.1668, 0.0572, 0.9323], ["O", 0.3088, 0.1487, 0.6559], ["O", 0.6198, 0.8096, 0.9607], ["O", 0.4772, 0.0063, 0.6571], ["Al", 0.8286, 0.3469, 0.9362], ["O", 0.7067, 0.8311, 0.6534], ["Al", 0.262, 0.7637, 0.8833], ["O", 0.6928, 0.2579, 0.7868], ["O", 0.3805, 0.5165, 0.7088], ["Al", 0.1361, 0.1788, 0.6837], ["Al", 0.3752, 0.5737, 0.7445], ["O", 0.6625, 0.2064, 0.9157], ["O", 0.3299, 0.0264, 0.9217], ["Al", 0.986, 0.6548, 0.94], ["Al", 0.0389, 0.9365, 0.73], ["O", 0.3248, 0.648, 0.6557], ["O", 0.5557, 0.8688, 0.8132], ["O", 0.5092, 0.5038, 0.9632], ["O", 0.4527, 0.9474, 0.7687], ["O", 0.7211, 0.0873, 0.8579], ["Al", 0.3886, 0.8777, 0.8133], ["O", 0.1738, 0.1785, 0.8107], ["O", 0.0887, 0.266, 0.7108], ["O", 0.887, 0.0523, 0.8084], ["O", 0.9691, 0.5662, 0.774], ["O", 0.8785, 0.9486, 0.7106], ["Al", 0.3729, 0.0487, 0.8569], ["Al", 0.0217, 0.9903, 0.8075], ["Si", 0.6503, 0.6842, 0.8764], ["O", 0.034, 0.2419, 0.8634], ["O", 0.5319, 0.735, 0.7519], ["O", 0.8293, 0.6657, 0.6547], ["Al", 0.4675, 0.3449, 0.8532], ["Al", 0.6003, 0.8851, 0.8527], ["O", 0.1683, 0.8389, 0.9644], ["Si", 0.8813, 0.6457, 0.7911], ["O", 0.1753, 0.0552, 0.7039]]}, "structure_after_r2scan": {"lattice_angstrom": [[9.228, 5.328, 0.0], [-9.228, 5.328, 0.0], [0.0, 0.0, 44.238]], "sites_fractional": [["Si", 0.997, 0.5001, 0.621], ["Si", 0.1643, 0.8317, 0.6207], ["Si", 0.9998, 0.0076, 0.6196], ["Si", 0.1718, 0.3339, 0.6188], ["Si", 0.3322, 0.665, 0.6204], ["Si", 0.3296, 0.1643, 0.6194], ["Si", 0.5014, 0.5018, 0.6169], ["Si", 0.6717, 0.8331, 0.6176], ["Si", 0.4975, 0.0023, 0.621], ["Si", 0.6662, 0.3341, 0.6191], ["Si", 0.8349, 0.6659, 0.6174], ["Si", 0.829, 0.1625, 0.6198], ["C", 0.1653, 0.6663, 0.6066], ["C", 0.3304, 0.9978, 0.6058], ["C", 0.1669, 0.1674, 0.6044], ["C", 0.3342, 0.5013, 0.6043], ["C", 0.5012, 0.8344, 0.6072], ["C", 0.4975, 0.332, 0.6056], ["C", 0.6686, 0.6659, 0.6037], ["C", 0.8333, 0.0008, 0.6041], ["C", 0.6649, 0.1662, 0.6055], ["C", 0.834, 0.5, 0.6044], ["C", 0.0007, 0.8371, 0.6064], ["C", 0.0004, 0.3332, 0.6076], ["Si", 0.1662, 0.6665, 0.5632], ["Si", 0.3325, 0.9992, 0.5629], ["Si", 0.1665, 0.1666, 0.5622], ["Si", 0.3331, 0.5001, 0.5621], ["Si", 0.5002, 0.8339, 0.5633], ["Si", 0.4991, 0.3326, 0.5626], ["Si", 0.6671, 0.6664, 0.5616], ["Si", 0.8334, 0.0003, 0.5621], ["Si", 0.6661, 0.1661, 0.5629], ["Si", 0.8337, 0.4998, 0.5623], ["Si", 0.0006, 0.8345, 0.5629], ["Si", 0.9999, 0.3335, 0.5634], ["C", 0.1667, 0.5, 0.5484], ["C", 0.3333, 0.8333, 0.5484], ["C", 0.1667, 1.0, 0.5484], ["C", 0.3333, 0.3333, 0.5484], ["C", 0.5, 0.6667, 0.5484], ["C", 0.5, 0.1667, 0.5484], ["C", 0.6667, 0.5, 0.5484], ["C", 0.8333, 0.8333, 0.5484], ["C", 0.6667, 1.0, 0.5484], ["C", 0.8333, 0.3333, 0.5484], ["C", 0.0, 0.6667, 0.5484], ["C", 0.0, 0.1667, 0.5484], ["Si", 0.1667, 0.5, 0.5056], ["Si", 0.3333, 0.8333, 0.5056], ["Si", 0.1667, 1.0, 0.5056], ["Si", 0.3333, 0.3333, 0.5056], ["Si", 0.5, 0.6667, 0.5056], ["Si", 0.5, 0.1667, 0.5056], ["Si", 0.6667, 0.5, 0.5056], ["Si", 0.8333, 0.8333, 0.5056], ["Si", 0.6667, 1.0, 0.5056], ["Si", 0.8333, 0.3333, 0.5056], ["Si", 0.0, 0.6667, 0.5056], ["Si", 0.0, 0.1667, 0.5056], ["C", 0.1667, 0.6667, 0.4914], ["C", 0.3333, 0.0, 0.4914], ["C", 0.1667, 0.1667, 0.4914], ["C", 0.3333, 0.5, 0.4914], ["C", 0.5, 0.8333, 0.4914], ["C", 0.5, 0.3333, 0.4914], ["C", 0.6667, 0.6667, 0.4914], ["C", 0.8333, 0.0, 0.4914], ["C", 0.6667, 0.1667, 0.4914], ["C", 0.8333, 0.5, 0.4914], ["C", 0.0, 0.8333, 0.4914], ["C", 0.0, 0.3333, 0.4914], ["Si", 0.1667, 0.6667, 0.4487], ["Si", 0.3333, 0.0, 0.4487], ["Si", 0.1667, 0.1667, 0.4487], ["Si", 0.3333, 0.5, 0.4487], ["Si", 0.5, 0.8333, 0.4487], ["Si", 0.5, 0.3333, 0.4487], ["Si", 0.6667, 0.6667, 0.4487], ["Si", 0.8333, 0.0, 0.4487], ["Si", 0.6667, 0.1667, 0.4487], ["Si", 0.8333, 0.5, 0.4487], ["Si", 0.0, 0.8333, 0.4487], ["Si", 0.0, 0.3333, 0.4487], ["C", 1.0, 0.5, 0.4346], ["C", 0.1667, 0.8333, 0.4346], ["C", 0.0, 0.0, 0.4346], ["C", 0.1667, 0.3333, 0.4346], ["C", 0.3333, 0.6667, 0.4346], ["C", 0.3333, 0.1667, 0.4346], ["C", 0.5, 0.5, 0.4346], ["C", 0.6667, 0.8333, 0.4346], ["C", 0.5, 1.0, 0.4346], ["C", 0.6667, 0.3333, 0.4346], ["C", 0.8333, 0.6667, 0.4346], ["C", 0.8333, 0.1667, 0.4346], ["Si", 1.0, 0.5, 0.3918], ["Si", 0.1667, 0.8333, 0.3918], ["Si", 0.0, 0.0, 0.3918], ["Si", 0.1667, 0.3333, 0.3918], ["Si", 0.3333, 0.6667, 0.3918], ["Si", 0.3333, 0.1667, 0.3918], ["Si", 0.5, 0.5, 0.3918], ["Si", 0.6667, 0.8333, 0.3918], ["Si", 0.5, 1.0, 0.3918], ["Si", 0.6667, 0.3333, 0.3918], ["Si", 0.8333, 0.6667, 0.3918], ["Si", 0.8333, 0.1667, 0.3918], ["C", 0.1667, 0.6667, 0.3775], ["C", 0.3333, 0.0, 0.3775], ["C", 0.1667, 0.1667, 0.3775], ["C", 0.3333, 0.5, 0.3775], ["C", 0.5, 0.8333, 0.3775], ["C", 0.5, 0.3333, 0.3775], ["C", 0.6667, 0.6667, 0.3775], ["C", 0.8333, 0.0, 0.3775], ["C", 0.6667, 0.1667, 0.3775], ["C", 0.8333, 0.5, 0.3775], ["C", 0.0, 0.8333, 0.3775], ["C", 0.0, 0.3333, 0.3775], ["H", 0.1667, 0.6667, 0.3534], ["H", 0.3333, 0.0, 0.3534], ["H", 0.1667, 0.1667, 0.3534], ["H", 0.3333, 0.5, 0.3534], ["H", 0.5, 0.8333, 0.3534], ["H", 0.5, 0.3333, 0.3534], ["H", 0.6667, 0.6667, 0.3534], ["H", 0.8333, 0.0, 0.3534], ["H", 0.6667, 0.1667, 0.3534], ["H", 0.8333, 0.5, 0.3534], ["H", 0.0, 0.8333, 0.3534], ["H", 0.0, 0.3333, 0.3534], ["Si", 0.9978, 0.4973, 0.0006], ["Si", 0.1672, 0.8345, 0.002], ["Si", 0.0028, 0.0045, 0.9978], ["Si", 0.1712, 0.3363, 0.0011], ["Si", 0.3309, 0.67, 0.0013], ["Si", 0.3321, 0.166, 0.0011], ["Si", 0.5029, 0.4982, 0.0006], ["Si", 0.6568, 0.8247, 0.9971], ["Si", 0.496, 0.9961, 0.0003], ["Si", 0.6654, 0.3304, 0.0009], ["Si", 0.8345, 0.6646, 0.9992], ["Si", 0.8383, 0.1682, 0.9987], ["C", 0.1632, 0.6654, 0.0149], ["C", 0.3331, 0.0005, 0.0152], ["C", 0.1667, 0.1671, 0.0148], ["C", 0.337, 0.5038, 0.014], ["C", 0.4991, 0.8334, 0.0148], ["C", 0.4995, 0.331, 0.0149], ["C", 0.6686, 0.6661, 0.0134], ["C", 0.8304, 0.9961, 0.0111], ["C", 0.6675, 0.1635, 0.013], ["C", 0.8318, 0.4979, 0.0147], ["C", 0.9996, 0.8353, 0.0129], ["C", 0.0022, 0.3336, 0.0145], ["Si", 0.1658, 0.6661, 0.0572], ["Si", 0.3333, 0.0002, 0.0573], ["Si", 0.1663, 0.1663, 0.057], ["Si", 0.3342, 0.5009, 0.0568], ["Si", 0.5004, 0.8337, 0.0569], ["Si", 0.4999, 0.3329, 0.0572], ["Si", 0.6673, 0.6668, 0.0563], ["Si", 0.8324, 0.9988, 0.0555], ["Si", 0.6669, 0.1656, 0.0564], ["Si", 0.8328, 0.4996, 0.0569], ["Si", 0.9995, 0.834, 0.0563], ["Si", 0.0003, 0.3333, 0.0569], ["C", 0.1667, 0.5, 0.071], ["C", 0.3333, 0.8333, 0.071], ["C", 0.1667, 1.0, 0.071], ["C", 0.3333, 0.3333, 0.071], ["C", 0.5, 0.6667, 0.071], ["C", 0.5, 0.1667, 0.071], ["C", 0.6667, 0.5, 0.071], ["C", 0.8333, 0.8333, 0.071], ["C", 0.6667, 1.0, 0.071], ["C", 0.8333, 0.3333, 0.071], ["C", 0.0, 0.6667, 0.071], ["C", 0.0, 0.1667, 0.071], ["Si", 0.1667, 0.5, 0.1138], ["Si", 0.3333, 0.8333, 0.1138], ["Si", 0.1667, 1.0, 0.1138], ["Si", 0.3333, 0.3333, 0.1138], ["Si", 0.5, 0.6667, 0.1138], ["Si", 0.5, 0.1667, 0.1138], ["Si", 0.6667, 0.5, 0.1138], ["Si", 0.8333, 0.8333, 0.1138], ["Si", 0.6667, 1.0, 0.1138], ["Si", 0.8333, 0.3333, 0.1138], ["Si", 0.0, 0.6667, 0.1138], ["Si", 0.0, 0.1667, 0.1138], ["C", 0.1667, 0.6667, 0.1281], ["C", 0.3333, 0.0, 0.1281], ["C", 0.1667, 0.1667, 0.1281], ["C", 0.3333, 0.5, 0.1281], ["C", 0.5, 0.8333, 0.1281], ["C", 0.5, 0.3333, 0.1281], ["C", 0.6667, 0.6667, 0.1281], ["C", 0.8333, 0.0, 0.1281], ["C", 0.6667, 0.1667, 0.1281], ["C", 0.8333, 0.5, 0.1281], ["C", 0.0, 0.8333, 0.1281], ["C", 0.0, 0.3333, 0.1281], ["Si", 0.1667, 0.6667, 0.1708], ["Si", 0.3333, 0.0, 0.1708], ["Si", 0.1667, 0.1667, 0.1708], ["Si", 0.3333, 0.5, 0.1708], ["Si", 0.5, 0.8333, 0.1708], ["Si", 0.5, 0.3333, 0.1708], ["Si", 0.6667, 0.6667, 0.1708], ["Si", 0.8333, 0.0, 0.1708], ["Si", 0.6667, 0.1667, 0.1708], ["Si", 0.8333, 0.5, 0.1708], ["Si", 0.0, 0.8333, 0.1708], ["Si", 0.0, 0.3333, 0.1708], ["C", 1.0, 0.5, 0.1849], ["C", 0.1667, 0.8333, 0.1849], ["C", 0.0, 0.0, 0.1849], ["C", 0.1667, 0.3333, 0.1849], ["C", 0.3333, 0.6667, 0.1849], ["C", 0.3333, 0.1667, 0.1849], ["C", 0.5, 0.5, 0.1849], ["C", 0.6667, 0.8333, 0.1849], ["C", 0.5, 1.0, 0.1849], ["C", 0.6667, 0.3333, 0.1849], ["C", 0.8333, 0.6667, 0.1849], ["C", 0.8333, 0.1667, 0.1849], ["Si", 1.0, 0.5, 0.2277], ["Si", 0.1667, 0.8333, 0.2277], ["Si", 0.0, 0.0, 0.2277], ["Si", 0.1667, 0.3333, 0.2277], ["Si", 0.3333, 0.6667, 0.2277], ["Si", 0.3333, 0.1667, 0.2277], ["Si", 0.5, 0.5, 0.2277], ["Si", 0.6667, 0.8333, 0.2277], ["Si", 0.5, 1.0, 0.2277], ["Si", 0.6667, 0.3333, 0.2277], ["Si", 0.8333, 0.6667, 0.2277], ["Si", 0.8333, 0.1667, 0.2277], ["C", 0.1667, 0.6667, 0.2419], ["C", 0.3333, 0.0, 0.2419], ["C", 0.1667, 0.1667, 0.2419], ["C", 0.3333, 0.5, 0.2419], ["C", 0.5, 0.8333, 0.2419], ["C", 0.5, 0.3333, 0.2419], ["C", 0.6667, 0.6667, 0.2419], ["C", 0.8333, 0.0, 0.2419], ["C", 0.6667, 0.1667, 0.2419], ["C", 0.8333, 0.5, 0.2419], ["C", 0.0, 0.8333, 0.2419], ["C", 0.0, 0.3333, 0.2419], ["H", 0.1667, 0.6667, 0.2661], ["H", 0.3333, 0.0, 0.2661], ["H", 0.1667, 0.1667, 0.2661], ["H", 0.3333, 0.5, 0.2661], ["H", 0.5, 0.8333, 0.2661], ["H", 0.5, 0.3333, 0.2661], ["H", 0.6667, 0.6667, 0.2661], ["H", 0.8333, 0.0, 0.2661], ["H", 0.6667, 0.1667, 0.2661], ["H", 0.8333, 0.5, 0.2661], ["H", 0.0, 0.8333, 0.2661], ["H", 0.0, 0.3333, 0.2661], ["Al", 0.8147, 0.9973, 0.6776], ["O", 0.191, 0.5356, 0.8741], ["O", 0.5029, 0.3255, 0.9211], ["O", 0.9521, 0.3043, 0.8276], ["Al", 0.1689, 0.6414, 0.7683], ["O", 0.8466, 0.3633, 0.8718], ["O", 0.7475, 0.8026, 0.8618], ["O", 0.8688, 0.1935, 0.9619], ["O", 0.047, 0.8903, 0.9102], ["O", 0.9812, 0.3083, 0.9138], ["Si", 0.3135, 0.8444, 0.9408], ["Al", 0.343, 0.5048, 0.6733], ["O", 0.8296, 0.4855, 0.9213], ["O", 0.3133, 0.1332, 0.8667], ["Al", 0.4623, 0.6834, 0.9385], ["O", 0.3968, 0.9909, 0.7102], ["Al", 0.5739, 0.8631, 0.7764], ["O", 0.8145, 0.1407, 0.6564], ["Al", 0.2914, 0.9959, 0.68], ["O", 0.4694, 0.9869, 0.9631], ["O", 0.1525, 0.8249, 0.6592], ["O", 0.9947, 0.7772, 0.8029], ["O", 0.3922, 0.9967, 0.8197], ["Al", 0.1267, 0.3284, 0.7449], ["O", 0.2026, 0.8424, 0.8683], ["Al", 0.5069, 0.1662, 0.9368], ["O", 0.6696, 0.3417, 0.655], ["O", 0.9787, 0.7655, 0.7121], ["O", 0.665, 0.63, 0.9132], ["O", 0.6605, 0.3211, 0.9637], ["Al", 0.8838, 0.3375, 0.7943], ["O", 0.2041, 0.5223, 0.7456], ["Al", 0.8917, 0.1241, 0.8397], ["O", 0.9708, 0.2516, 0.7679], ["Al", 0.6977, 0.1847, 0.879], ["Al", 0.6771, 0.6611, 0.672], ["O", 0.1852, 0.3387, 0.9643], ["O", 0.7868, 0.6036, 0.7658], ["O", 0.925, 0.6763, 0.8715], ["Al", 0.3462, 0.9609, 0.7494], ["O", 0.2685, 0.678, 0.8008], ["O", 0.7045, 0.2036, 0.705], ["O", 0.823, 0.4974, 0.8197], ["Al", 0.0413, 0.2136, 0.9395], ["O", 0.3321, 0.3615, 0.8574], ["O", 0.2073, 0.3373, 0.6559], ["Al", 0.6688, 0.4918, 0.9357], ["O", 0.1585, 0.7072, 0.9205], ["O", 0.0236, 0.9954, 0.7629], ["O", 0.6903, 0.6689, 0.7109], ["Al", 0.3274, 0.2383, 0.7874], ["O", 0.8412, 0.6511, 0.9622], ["Al", 0.9796, 0.6636, 0.6796], ["O", 0.3275, 0.6904, 0.9644], ["O", 0.4765, 0.2856, 0.8125], ["Al", 0.5166, 0.1451, 0.7952], ["O", 0.0263, 0.0328, 0.9607], ["Al", 0.8147, 0.5031, 0.8588], ["Al", 0.3357, 0.4973, 0.8793], ["Al", 0.7868, 0.3522, 0.6832], ["O", 0.1887, 0.2002, 0.9196], ["O", 0.4244, 0.8453, 0.8602], ["O", 0.9784, 0.5075, 0.6584], ["O", 0.3764, 0.1253, 0.7664], ["Al", 0.1792, 0.1676, 0.8538], ["O", 0.6348, 0.9183, 0.6983], ["Al", 0.685, 0.8299, 0.7264], ["O", 0.8444, 0.5105, 0.7036], ["O", 0.512, 0.5282, 0.6545], ["O", 0.4128, 0.7984, 0.9163], ["O", 0.5524, 0.1826, 0.8621], ["Al", 0.3538, 0.3464, 0.938], ["O", 0.7404, 0.9473, 0.7583], ["Al", 0.8148, 0.6211, 0.7281], ["O", 0.9989, 0.0411, 0.6564], ["Al", 0.0179, 0.3623, 0.8729], ["O", 0.0474, 0.9574, 0.8512], ["O", 0.987, 0.4942, 0.9635], ["O", 0.3659, 0.5076, 0.9191], ["Si", 0.0477, 0.8421, 0.8756], ["O", 0.3332, 0.1674, 0.9635], ["O", 0.3001, 0.3613, 0.7639], ["Al", 0.5675, 0.0368, 0.6949], ["O", 0.5004, 0.65, 0.8695], ["Al", 0.9082, 0.0655, 0.7727], ["O", 0.6369, 0.4893, 0.863], ["O", 0.1919, 0.7954, 0.7504], ["Al", 0.1734, 0.0322, 0.9335], ["O", 0.3051, 0.1458, 0.6563], ["O", 0.6167, 0.7915, 0.9616], ["O", 0.4744, 0.0076, 0.6577], ["Al", 0.8413, 0.3258, 0.9362], ["O", 0.7076, 0.827, 0.6541], ["Al", 0.2645, 0.7272, 0.886], ["O", 0.7012, 0.2197, 0.791], ["O", 0.3942, 0.4979, 0.7082], ["Al", 0.1544, 0.1717, 0.6809], ["Al", 0.3811, 0.5384, 0.745], ["O", 0.6699, 0.1824, 0.9183], ["O", 0.3351, 0.0015, 0.9221], ["Al", 0.9838, 0.6355, 0.9394], ["Al", 0.026, 0.9417, 0.7254], ["O", 0.3255, 0.6427, 0.6566], ["O", 0.5624, 0.839, 0.8151], ["O", 0.5057, 0.4851, 0.9636], ["O", 0.485, 0.9575, 0.7696], ["O", 0.7263, 0.0486, 0.8611], ["Al", 0.388, 0.8299, 0.8192], ["O", 0.1787, 0.1414, 0.8119], ["O", 0.0987, 0.24, 0.7106], ["O", 0.892, 0.0122, 0.8109], ["O", 0.98, 0.526, 0.7777], ["O", 0.8725, 0.9429, 0.7095], ["Al", 0.3751, 0.0124, 0.8594], ["Al", 0.0296, 0.9541, 0.8095], ["Si", 0.6538, 0.6457, 0.8775], ["O", 0.039, 0.2022, 0.8655], ["O", 0.5239, 0.7135, 0.7514], ["O", 0.8331, 0.6644, 0.6554], ["Al", 0.4726, 0.3043, 0.8536], ["Al", 0.6065, 0.8475, 0.8546], ["O", 0.1732, 0.8366, 0.9645], ["Si", 0.8954, 0.6122, 0.7927], ["O", 0.1784, 0.0411, 0.7025]]}, "definitions": "The barrier for holes is the channel's valence edge less the insulator's, and that for electrons is the insulator's conduction edge less the channel's. By our own rule, the glass's valence edge passes over one filled level for every 20 anions, which in oxides usually puts it 0.2 to 0.7 eV under the highest, and with nitrogen can put it further. Its conduction edge passes over up to as many empty levels that are spread over fewer than ten atoms.", "run_times": ["r²SCAN and HSE06 on the channel's crystal (8 atoms): 8 s on 16 vCPUs (Intel Xeon).", "melt, quench and vibrations of the glass with PET-MAD, 6 runs (125 atoms): 2,697 to 4,099 s each on 4 vCPUs (AMD EPYC).", "r²SCAN relaxation of the glass in the DFT code, 6 runs (125 atoms): 99 to 333 s each on 16 vCPUs (AMD EPYC, Intel Xeon).", "levels of the glass in the DFT code, once with HSE06 and twice with dielectric-dependent PBE0, 6 runs (125 atoms): 133 to 356 s each on 16 vCPUs (AMD EPYC, Intel Xeon).", "melt and quench of the insulator on the channel with PET-MAD, 10 runs (292 atoms): 737 to 6,252 s each on 16 vCPUs (AMD EPYC, Intel Xeon).", "r²SCAN relaxation of the stack in the DFT code, 10 runs (388 atoms): 120 to 407 s each on 16 vCPUs (AMD EPYC, Intel Xeon)."]}